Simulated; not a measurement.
{"formula": "Ta2O5", "space_group": "C2/c", "property": "point defect", "of": {"defect": "Pd on Ta's site"}, "method": {"name": "DD-RSH-CAM supercell at one k-point, with the atoms relaxed from where r²SCAN left them after a search in PBEsol, and corrected for its size", "program": "VASP 6.6.1, with our DFT code for the band gap and the permittivities, and pydefect 0.10.1 for the correction", "known_error": "Only four levels of V to Ni in semiconductors were checked, which were 0.5 eV from measured ones on average and up to 1.2; those tests had no relaxation in the hybrid and no 4d or 5d guest. This method failed a later check on impurities of many sorts, though it would have passed without the cases in Ge. It missed 6 of 24 measured levels, and we allowed at most a fifth. With each missed one put at a band edge, it was off by 19% of the gap on average, and a guess of mid-gap by 28%. That leaves out 82 more, which it hadn't settled or hadn't been run for. Of the 17 in hosts other than Ge it missed 3, and was off by 14%, against that guess's 25%."}, "notes": ["Charges from +3 to −4 were calculated, in a supercell of 70 atoms whose images lie 9.7 Å apart. There, at one mean-value k-point, away from Γ, VASP relaxed 84 defect structures with PBEsol, and then, with r²SCAN, the best at each charge that the defect held. A relaxation stops, often at its first step in the second functional, once it is predicted to gain under 4 meV more in the first or 8 meV in the second, and that gain is counted. One that runs out of steps may have up to 50 meV left. The size correction (after Kumagai and Oba) uses a static permittivity of 20 to 47 by axis.", "The remaining notes are on the crystal's structure and ground state.", "In a wide-gap oxide of Ti, V, Nb, Ta, Mo or W, the gap in r²SCAN is typically 0 to 15% below the measured edge of absorption, by our tests."], "caution": "Some of these results are doubtful; see the notes after them.", "structure": {"cell": {"a": 12.82, "b": 4.867, "c": 5.534, "beta": 103.83}, "sites": [["Ta", "8f", 0.1403, 0.2463, 0.2653], ["O", "4e", 0, 0.1032, 0.25], ["O", "8f", 0.1103, 0.4452, 0.975], ["O", "8f", 0.2049, 0.0707, 0.6276]], "relaxed_in": "r²SCAN", "starting_structure": "a calculated one from the Open Quantum Materials Database"}, "values": {"stable_charges": null, "transition_levels": null}, "ground_state": {"method": "r²SCAN", "program": "our DFT code", "energy_above_hull_meV_per_atom": 0, "magnetic_order": "none"}, "notes_on_the_results": {"notes": ["VASP then relaxed the perfect cell and nine of the defect's structures in DD-RSH-CAM, on the same lattice. The perfect cell's atoms moved by up to 0.07 Å, which gained 0.40 eV, and the defect's structures were given the same moves beforehand. The valence-band top is the perfect cell's highest level, moved by r²SCAN's step from its k-point to the true top. The gap of 5.71 eV is DD-RSH-CAM's by our DFT code on r²SCAN's structure, plus the 0.03 eV by which relaxing widened it at the cell's k-point. These values leave out spin–orbit coupling, which narrows the ground state's gap by 0.04 eV. DD-RSH-CAM's share of exact exchange falls from 100% at short range to 20% at long range, which is the inverse of the crystal's electronic permittivity, and is half way between at 0.3 Å. Where a band edge is made of d levels whose shell isn't full, DD-RSH-CAM's gap can be far too wide: by 1 to 3 eV in the monoxides from MnO to NiO (Liu et al., 2020, J. Phys.: Condens. Matter 32, 015502). In our tests it is 0.7 eV too wide in TiO₂, whose shell is empty, and in LiCoO₂, whose cobalt has no moment, it is 6.5 eV where HSE06 gives 4.2.", "With r²SCAN, VASP also ran the states that are stable or nearly so in a larger supercell, of 168 atoms whose images lie 12.8 Å apart, but at a charge of +2, a carrier that was held in the first cell didn't stay localised there. So they all keep the first cell's energies, of which that state's is less sure than usual.", "Its levels in DD-RSH-CAM aren't settled, since not every run finished soundly.", "Counting from the valence-band top, the study from r²SCAN's energies, in HSE06's gap of 4.7 eV, has (+3/+2) at 0.48 eV; (+2/+1) at 0.59 eV; (+1/0) at 0.91 eV; (0/−1) at 1.30 eV; (−1/−2) at 2.72 eV; (−2/−3) at 2.99 eV; (−3/−4) at 4.34 eV. That puts (+3/+2) 4.21 eV, (+2/+1) 4.10 eV, (+1/0) 3.78 eV, (0/−1) 3.39 eV, (−1/−2) 1.98 eV, (−2/−3) 1.70 eV and (−3/−4) 0.35 eV below HSE06's conduction-band bottom.", "These further numbers aren't settled. By DD-RSH-CAM's own states, at +3, +2, +1, 0, −1, −2, −3 and −4, (+3/+1) lies 1.50 eV above the valence-band top, (+1/0) lies 1.74 eV above the valence-band top, (0/−1) lies 2.24 eV above the valence-band top, (−1/−2) lies 2.76 eV above the valence-band top, (−2/−3) lies 2.72 eV below the conduction-band bottom and (−3/−4) lies 0.59 eV below the conduction-band bottom.", "This defect has settled charges or levels only in r²SCAN, so no other functional confirms them.", "Across a series of dopants on Ta's site in this crystal, r²SCAN, HSE06 and DD-RSH-CAM mostly agree on the trend of the levels that all three give as values. Among 12 dopants, 37 pairs of those levels have the same charges and lie at least 5% of the gap apart in some functional, and all three put 31 of these pairs in the same order. That leaves out any level that one of them doesn't settle, on which they may agree less. On whether a dopant can turn positive, negative, both or neither anywhere in the gap, they agree for 11 of the 12 whose stable charges all three give."]}, "run_times": {"this_property": ["Our DFT code, r²SCAN DFPT permittivity and Born charges with their ground state (14 atoms, 60 k-points, further k-points of its own for the field's response): 9 s on 16 vCPUs (Intel Xeon).", "Our DFT code, RPA@r²SCAN dielectric matrix at one q-point with its ground state (14 atoms, 6 k-points, 699 empty bands, 150 eV screening cutoff): 12 s on 16 vCPUs (AMD EPYC).", "Our DFT code, DD-RSH-CAM single point (14 atoms, 36 k-points): 28 s on 16 vCPUs (AMD EPYC).", "Our DFT code, DD-RSH-CAM's screened stand-in single point with band energies (14 atoms, 36 k-points, bands at 7 k-points): 66 s on 16 vCPUs (AMD EPYC).", "Our DFT code, r²SCAN single point (14 atoms, 60 k-points): 4 s on 4 vCPUs (AMD EPYC).", "Our DFT code, HSE06 single point with band energies (14 atoms, 36 k-points, bands at 7 k-points): 61 s on 16 vCPUs (AMD EPYC).", "Our DFT code, r²SCAN single point with band energies (14 atoms, 120 k-points, bands at 4 k-points): 8 s on 4 vCPUs (AMD EPYC).", "Our DFT code, r²SCAN DFPT Γ-point phonons, permittivity and Born charges with their ground state (14 atoms, 60 k-points, further k-points of its own for the field's response): 23 s on 16 vCPUs (AMD EPYC).", "pydefect, finite-size charge corrections, 104 runs: 1 to 5 s each on 4 vCPUs, summing to 4.1 min.", "Its runs, timed or not, include those on the perfect crystal, and the semilocal search for the defect's structures."]}}